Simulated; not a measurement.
{"material": "amorphous Ge₃₇Se₆₃", "nominal_atomic_percent": {"Ge": 37.0, "Se": 63.0}, "how_its_cells_were_made": "A learned potential (a NEP) cooled 6 melts of about 100 atoms (starting temperature 1200 K) at 0.7 K/ps, under 0.3 GPa, and another, PET-MAD, annealed them. VASP, in r²SCAN+rVV10 without spin, then relaxed each glass's atoms and volume at 0 K. The melts were cooled under a load, which was chosen to bring six trial glasses near their measured densities. So fast a quench leaves more disorder than a real glass has, and the composition may really crystallise or unmix.", "cell": "Number 5 of 6. One cell's values scatter about the glass's.", "atoms_in_the_cell": {"Ge": 37, "Se": 63}, "structure": {"method": "A learned potential's quench, last relaxed in r²SCAN+rVV10 by our DFT code.", "cubic_cell_side_angstrom": 14.303, "positions_angstrom": {"Ge": [[12.87, 5.36, 13.35], [10.62, 8.28, 4.41], [8.63, 1.83, 6.69], [7.41, 6.26, 8.67], [1.75, 13.63, 9.73], [6.67, 2.93, 7.68], [7.6, 13.23, 6.54], [10.3, 9.6, 12.5], [1.69, 4.76, 11.67], [1.49, 7.0, 9.5], [13.09, 7.62, 6.86], [9.65, 12.85, 11.56], [13.18, 10.83, 5.27], [4.74, 8.26, 3.09], [7.52, 10.41, 4.26], [9.15, 4.02, 12.8], [13.01, 12.19, 2.22], [12.47, 0.69, 10.93], [13.05, 0.49, 7.67], [0.86, 10.6, 7.94], [4.41, 4.19, 9.72], [7.53, 3.03, 1.55], [4.48, 10.9, 0.41], [3.65, 2.39, 1.71], [9.65, 6.26, 11.51], [9.62, 1.66, 13.29], [10.76, 4.58, 2.61], [0.75, 11.07, 14.09], [0.19, 4.56, 4.78], [11.88, 2.08, 5.13], [2.57, 13.86, 1.35], [7.97, 10.64, 0.73], [4.21, 14.28, 7.88], [6.84, 10.54, 11.68], [12.94, 8.74, 0.19], [3.29, 5.55, 3.35], [5.13, 8.21, 9.41]], "Se": [[10.74, 8.15, 6.77], [7.9, 8.65, 12.54], [8.38, 8.24, 3.65], [1.92, 13.84, 7.35], [13.46, 10.11, 12.61], [3.24, 7.78, 8.04], [11.94, 1.16, 13.24], [1.97, 7.16, 11.81], [4.75, 10.22, 10.6], [2.81, 10.65, 13.06], [11.63, 2.02, 9.2], [2.44, 7.77, 3.0], [5.89, 6.25, 10.6], [3.7, 12.01, 2.33], [2.7, 4.51, 1.29], [7.67, 12.14, 2.7], [0.03, 8.72, 5.18], [6.42, 5.16, 6.85], [9.57, 5.55, 9.16], [7.05, 4.31, 13.93], [8.77, 0.03, 8.26], [11.51, 14.19, 5.76], [3.69, 0.96, 14.11], [8.41, 0.53, 11.61], [10.65, 8.6, 0.49], [14.13, 2.26, 5.84], [11.3, 10.52, 3.8], [2.63, 4.58, 5.35], [5.68, 2.44, 2.95], [11.95, 6.49, 3.47], [10.74, 5.03, 0.21], [13.41, 5.34, 6.92], [6.54, 2.91, 10.03], [2.21, 1.07, 3.12], [5.52, 8.83, 0.9], [7.89, 0.56, 4.83], [5.6, 6.09, 3.4], [0.21, 12.44, 4.15], [12.05, 2.63, 2.79], [7.05, 8.53, 8.07], [13.91, 8.49, 9.02], [8.8, 1.07, 1.15], [12.79, 11.44, 7.48], [12.13, 6.21, 11.32], [8.53, 4.42, 3.26], [6.3, 12.1, 13.58], [8.34, 11.49, 10.11], [0.92, 4.7, 9.41], [14.15, 6.73, 0.46], [14.29, 9.98, 1.8], [9.96, 11.85, 13.7], [10.35, 3.46, 6.36], [8.65, 11.13, 6.21], [0.4, 13.38, 0.34], [0.11, 3.6, 13.08], [11.81, 12.72, 10.57], [4.63, 2.03, 6.8], [5.42, 12.44, 7.03], [0.98, 11.49, 10.27], [3.69, 3.63, 12.02], [4.01, 14.25, 10.25], [0.58, 0.96, 10.99], [5.2, 9.89, 4.73]]}}, "density": {"method": "The volume that VASP's r²SCAN+rVV10 gave after the learned potential's quench.", "known_error": "It was about 4% under the measured density in 32 chalcogenide glasses and films.", "g_per_cm3": 4.35}, "thermal_conductivity": {"method": "Calculated by the harmonic theory of Allen and Feldman, in r²SCAN+rVV10 without spin, by our plane-wave PAW DFT code. That relaxed the cell's atoms again at its volume, to 0.003 eV/Å, and found its force constants by perturbation theory, at 300 eV and Γ. They were interpolated to 4×4×4 wavevectors, with the long-ranged forces of the Born charges. A mode's diffusivity sums its couplings to the others by the heat flux, and we gave that sum's delta function a Gaussian's standard deviation of 0.41 meV, which is four spacings of the lower half of the modes. The modes have Bose–Einstein statistics, and the structure is frozen at every temperature. Anharmonicity, the long free paths of sound waves, any electrons' heat and a film's interfaces are left out.", "known_error": "It usually reads low, and it failed its check on changes. For about 35 chalcogenide glasses and films at room temperature, it gave a median of about 0.75 of the measured value, and 0.6 to 1.15 for eight in ten. Most bulk selenides read about 0.7, as did Ge₂Sb₂Te₅, the best-measured film, while one laboratory's films and two Te-rich glasses mostly read high. It followed the changes among bulk Ge–Ga–Se glasses, but among like tellurides it did worse than assuming none. Other temperatures are unchecked, and many such glasses soften or crystallise below 600 K.", "at_300_k_w_per_m_k": 0.18, "along_x_y_and_z_at_300_k_w_per_m_k": [0.203, 0.196, 0.141], "by_temperature_w_per_m_k": {"100 K": 0.156, "150 K": 0.169, "200 K": 0.175, "250 K": 0.178, "300 K": 0.18, "400 K": 0.182, "500 K": 0.183, "600 K": 0.184}}, "dielectric_response": {"method": "Perturbation theory in r²SCAN+rVV10 by our DFT code, on one shifted k-point, with the ions' part from the harmonic modes at Γ. One soft mode can dominate that part in a cell.", "known_error": "These weren't checked against measurements, and defect levels in a quenched cell's gap can inflate them. In 99 chalcogenide cells the electronic constant was a median 6% above that of a method in VASP, and the static one 9%.", "electronic_dielectric_constant": 6.98, "static_dielectric_constant": 10.2, "mean_born_charges_e": {"Ge": 2.33, "Se": -1.37}}, "run_times": ["r²SCAN+rVV10 relaxation, perturbation theory with a field and Allen–Feldman sums in our DFT code (100 atoms): 1,113 s on 16 vCPUs (AMD EPYC)."]}